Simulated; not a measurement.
{"step": "SiH3Cl* → SiH3* + Cl*", "covered_by": "iPr-dad*, 1 in the cell, or 0.7 a nm²", "abbreviations": {"iPr-dad": "1,4-diisopropyl-1,4-diazabutadiene, C8H16N2"}, "face": "CoSi₂(111)", "about": "Part of a network of reactions for the thermal atomic layer deposition of CoSi2 on itself. The slab was cut from the crystal at rev-vdW-DF2's lattice (a = 5.349 Å), and is 10.7 Å thick, with its lowest 50% of atoms held and Si outermost. In rev-vdW-DF2 it had the lowest surface energy of 18 endings of 9 low-index faces that aren't polar, each in its smallest cell, at chemical potentials midway between those of the film's equilibria with its two neighbouring solids. In rev-vdW-DF2's tests of this slab with Cl, CO and an adatom, a finer k-mesh than the energies' moved an energy of adsorption by up to 0.02 eV (1.6%), a wider cell (where the site was the same) by 0.01 eV (1.2%), and more held layers by 0.09 eV (7.5%), where the percentages are of those energies' mean size.", "method": "Plane-wave PAW DFT in our DFT code. rev-vdW-DF2 made the structures and vibrations, from starts that learned potentials proposed, and r²SCAN+rVV10, optB88-vdW and RPBE are single points on those structures. optB88-vdW is close kin to rev-vdW-DF2, so their agreement shows little. RPBE has no dispersion, so it binds large fragments too weakly, to the slab and to each other. A star marks what is adsorbed. Energies are electronic, with no zero-point energy unless they say so. PET-MAD ran with D3 dispersion. The slab is Co48Si96, with its lowest 72 atoms held, in a cell of 1.49 nm² by 30 Å, with a dipole correction. Its k-mesh is 2×2 shifted for structures and 3×3 shifted for energies, which are extrapolated from a Gaussian smearing of 0.2 eV. Each energy had a search for lower electronic states. rev-vdW-DF2's also tested for a magnet, and the other methods have spin only where it found one. In a bond or a structure the slab's atoms are marked (s) and the layer's (l), and z is from the slab's highest atom under the layer alone. Atoms count as bonded within 1.22 times the sum of their covalent radii plus 0.1 Å, and hollows of different stacking aren't told apart. Wavenumbers are with the slab held still, so by the reduced mass the stretch of a bond to one of its atoms is too low, by up to about half where that atom is much the lighter. The layer is held still too, so the stretch of a heavy atom's bond to one of its light atoms can be several times too low. The layer's copies are spectators, and whatever the equation names is added to them. Every structure has that same count, which stay whole on the slab but are arranged anew, and its energy is taken against the layer alone, as its own search arranged it, which needn't be the lowest way. What is added can squeeze the spectators into the rest of a small cell, which can cost more than on a wide face at this coverage. Only a metal atom that is added, bare or in a complex, may bond to spectators, and not if one of its ligands is their like. Any other bond to one counts as another species, and so as another step. Whether such a layer would form, or last at a process's temperature, isn't tested here. Each reactant and product is at its lowest found, in a cell of its own with the whole layer. But SiH3Cl* was sought by landing the free molecule, so a lower form may lie behind a barrier. A path may pass through such a form, and the values still count from the given one.", "the_layer_alone_in_rev-vdW-DF2": {"copies_by_their_bonds": {"N to 1 Co and 1 Si (×2)": 1}}, "search": "The learned potential PET-MAD began 18 scans and 40 guesses with the bonds half made, tried tops in 64 further arrangements of the spectators, and refined the lowest. DFT tried 3 of its lowest paths, and a lower one may exist. Moves between sites, of the spectators too, are taken to be faster than the step.", "known_errors": ["Against 15 barriers of small molecules on Ru, Rh, Ir and NiAl, derived from measurements (three are those of functionals that match molecular beams, one of them RPBE), the mean absolute error was 0.41 eV (46% of the mean size) in rev-vdW-DF2, 0.50 (55%) in r²SCAN+rVV10, 0.35 (39%) in optB88-vdW and 0.16 (18%) in RPBE. On average rev-vdW-DF2 put the 7 from the gas 0.56 eV (77%) too low, the 5 splittings on the surface 0.29 eV (31%) too low and the 3 recombinations 0.28 eV (22%) too high. In rev-vdW-DF2, 29 differences between them of over 0.2 eV (0.87 on average) were 58% off, and 86% had the right sign. So rev-vdW-DF2 missed our pass mark (0.2 eV and 25%, with differences under 50% off and 85% right in sign). RPBE met it. Trends between faces are barely tested. No measured case had a halogen, a precursor or a large ligand, or was on Mo or a silicide.", "That check is of clean faces. Among spectators only two values were checked, water's binding among O on Ru and CO's barrier to burning among O on Rh (with 0.44 of a layer, against the measured 0.5), and the mean absolute error was 0.18 eV (20% of the mean size) in rev-vdW-DF2, 0.33 (37%) in r²SCAN+rVV10, 0.18 (21%) in optB88-vdW and 0.27 (30%) in RPBE. These are too few for a pass.", "A lower arrangement may exist. A fragment that is no step's reactant has seldom had such a start.", "Of 161 random states and tops on covered faces, a search twice as long from another seed found one lower by over 0.1 eV for 29 (18%), by 1.12 eV at most, and only a higher one for 25. It found one for 1 of the 2 that had none.", "In 14 random cases with no spin in the narrower cells, VASP's r²SCAN+rVV10 gave the saddles' heights over their two ends within 0.008 eV of this program's on average (1.0% of their mean size), and 0.04 eV at worst."], "outcome": "The top is a saddle that was converged on DFT's forces, with a negative curvature along its mode. DFT relaxations from its two sides gave the structures before and after it. Those could stop at 0.05 eV/Å, so either may be a shelf and no true minimum.", "top_above_the_reactants_eV": {"covered": {"rev-vdW-DF2": 0.81, "r²SCAN+rVV10": 0.88, "optB88-vdW": 0.9, "RPBE": 1.06, "range": "0.25 eV, 27% of their mean size (0.09 eV without RPBE)"}, "clean": {"rev-vdW-DF2": 0.76, "r²SCAN+rVV10": 0.8, "optB88-vdW": 0.83, "RPBE": 1.0}}, "top_above_the_free_molecule_eV": {"covered": {"rev-vdW-DF2": 0.41, "r²SCAN+rVV10": 0.49, "optB88-vdW": 0.41, "RPBE": 1.21, "range": "0.80 eV, 127% of their mean size (0.08 eV without RPBE)", "signs": "agree"}, "clean": {"rev-vdW-DF2": 0.46, "r²SCAN+rVV10": 0.5, "optB88-vdW": 0.47, "RPBE": 1.14}}, "top_above_the_products_eV": {"covered": {"rev-vdW-DF2": 1.65, "r²SCAN+rVV10": 1.92, "optB88-vdW": 1.62, "RPBE": 1.69, "range": "0.30 eV, 17% of their mean size (0.30 eV without RPBE)"}, "clean": {"rev-vdW-DF2": 1.53, "r²SCAN+rVV10": 1.83, "optB88-vdW": 1.45, "RPBE": 1.46}}, "reaction_energy_eV": {"covered": {"rev-vdW-DF2": -0.84, "r²SCAN+rVV10": -1.04, "optB88-vdW": -0.72, "RPBE": -0.63, "range": "0.41 eV, 51% of their mean size (0.32 eV without RPBE)", "signs": "agree"}, "clean": {"rev-vdW-DF2": -0.78, "r²SCAN+rVV10": -1.03, "optB88-vdW": -0.62, "RPBE": -0.46}}, "rise_of_the_top_from_the_clean_face_eV": {"rev-vdW-DF2": -0.05, "r²SCAN+rVV10": -0.01, "optB88-vdW": -0.06, "RPBE": 0.07, "range": "0.13 eV, of values near zero (0.05 eV without RPBE)", "signs": "differ, but only by RPBE's"}, "rates": {"about": "By transition-state theory, at kT/h over the highest in free energy of the top and the two sides, with no tunnelling, diffusion or count of equivalent paths. Where two fragments meet, a constant is per site, and is to be multiplied by both coverages. The adsorbate's atoms vibrate harmonically on a rigid slab, with imaginary modes and those under 50 cm⁻¹ raised to that, which understates the entropy of what is loosely bound. They leave out the layer's own vibrations and the entropy of its arrangements.", "°C": [200, 300, 400], "forward": {"rev-vdW-DF2_zero_point_change_to_the_top_eV": -0.04, "rev-vdW-DF2_prefactor_over_the_top_at_300_°C_per_s": "2.6e+11", "log10_rate_constant_per_s": {"rev-vdW-DF2": [3.3, 4.7, 5.7], "r²SCAN+rVV10": [2.4, 4.0, 5.1], "optB88-vdW": [2.2, 3.8, 5.0], "RPBE": [0.6, 2.5, 3.8], "range": [2.7, 2.2, 1.9], "range_without_RPBE": [1.1, 0.9, 0.7]}}, "backward": {"rev-vdW-DF2_zero_point_change_to_the_top_eV": -0.01, "rev-vdW-DF2_prefactor_over_the_top_at_300_°C_per_s": "2.9e+12", "log10_rate_constant_per_s": {"rev-vdW-DF2": [-5.0, -2.0, 0.2], "r²SCAN+rVV10": [-7.9, -4.3, -1.8], "optB88-vdW": [-4.8, -1.8, 0.4], "RPBE": [-5.4, -2.3, -0.1], "range": [3.1, 2.5, 2.2], "range_without_RPBE": [3.1, 2.5, 2.2]}}, "from_the_gas": {"about": "Of an ideal gas that is trapped at every collision, and then either leaves or takes this step, on 15 sites a nm². It assumes a free way to where the path begins, which may be a ready hole in the layer, so the real chance may be orders of magnitude lower.", "collisions_per_site_and_s_at_10_Pa": [9900.0, 9000.0, 8300.0], "log10_chance_per_collision_if_the_way_in_is_free": {"rev-vdW-DF2": [-8.1, -7.2, -6.6], "r²SCAN+rVV10": [-8.9, -7.9, -7.1], "optB88-vdW": [-8.1, -7.2, -6.6], "RPBE": [-16.6, -14.2, -12.5], "range": [8.5, 7.0, 5.9], "range_without_RPBE": [0.8, 0.7, 0.5]}}}, "in_rev-vdW-DF2": {"apart": {"SiH3Cl*": "it lies clear of the slab", "Cl*": "Cl to 1 Si", "SiH3*": "Si to 1 Co and 3 Si"}, "along_the_path": {"before": {"eV_against_the_top_on_the_structures_mesh": -0.75, "parting_Si1–Cl5_Å": 2.08, "bonded": "it lies clear of the slab"}, "top": {"eV_against_the_top_on_the_structures_mesh": 0.0, "parting_Si1–Cl5_Å": 2.36, "bonded": "Si to 1 Si; Cl to 1 Si"}, "after": {"eV_against_the_top_on_the_structures_mesh": -0.84, "parting_Si1–Cl5_Å": 3.55, "bonded": "Si to 1 Si; Cl to 1 Si"}}, "at_the_top": {"bonds_to_the_slab_Å": {"Si1–Si(s)": [2.64], "Cl5–Si(s)": [2.5]}, "own_bonds_Å": {"Si1–H2": 1.53, "Si1–H3": 1.51, "Si1–H4": 1.5, "Si1–Cl5": 2.36}, "bader_charge_e": -0.32, "bader_charges_e": {"Si1": 2.23, "H2": -0.6, "H3": -0.66, "H4": -0.63, "Cl5": -0.67}, "work_function_eV": {"the_layer_alone": 4.18, "with_it": 4.38}, "wavenumbers_cm-1": "165i 54 80 107 161 190 430 502 726 766 825 1025 1792 2052 2089", "to_the_nearest_spectators_Å": ["Si1–H(l) 3.38"], "structure_Å": "Si1 0.00 0.00 2.15; H2 1.24 0.48 1.40; H3 0.63 -0.66 3.35; H4 -1.46 -0.17 2.41; Cl5 -0.30 2.32 2.52; Si(s) -0.12 -1.47 -0.03; Si(s) -0.18 2.38 0.02; H(l) 0.95 -3.20 1.63"}}, "notes": ["Some of the clean face's values are from a cell of another width.", "The two faces' tops are bound in unlike ways, so their difference includes a change of path.", "In RPBE the reactant lies above the free molecule at this structure, so barriers and rates from that state mean little there."], "run_times": ["a search for a fragment's layers with the learned potential PET-MAD (274 atoms): 5,647 s on 16 vCPUs (AMD EPYC).", "anneals by molecular dynamics, and relaxations with a learned potential, and not DFT (170 atoms): 119 s on one shared H100.", "relaxations with a learned potential, and not DFT (170 atoms): 2 s on one shared H100.", "rev-vdW-DF2 relaxation of a slab in our DFT code, 5 runs (170 atoms): 358 to 687 s each on 16 vCPUs (AMD EPYC).", "rev-vdW-DF2 single point on a slab in our DFT code, with a search for lower electronic states, 4 runs (170 to 175 atoms): 105 to 1,217 s each on 16 vCPUs (AMD EPYC, Intel Xeon).", "a search for a fragment's poses with the learned potential PET-MAD (149 atoms): 309 s on 16 vCPUs (Intel Xeon).", "a search for a step's saddles with the learned potential PET-MAD, 2 runs (149 to 175 atoms): 2,426 to 2,745 s each on 16 vCPUs (AMD EPYC).", "a search for a fragment's poses among spectators with the learned potential PET-MAD (175 atoms): 632 s on 16 vCPUs (AMD EPYC).", "rev-vdW-DF2 search for a saddle and its ends in our DFT code, with the learned potential PET-MAD choosing the steps (175 atoms): 1,715 s on 16 vCPUs (AMD EPYC).", "r²SCAN+rVV10 single point on a slab in our DFT code, with a search for lower electronic states, 2 runs (170 to 175 atoms): 313 to 1,233 s each on 16 vCPUs (AMD EPYC, Intel Xeon).", "optB88-vdW single point on a slab in our DFT code, with a search for lower electronic states, 2 runs (170 to 175 atoms): 100 to 367 s each on 16 vCPUs (AMD EPYC, Intel Xeon).", "RPBE single point on a slab in our DFT code, with a search for lower electronic states, 2 runs (170 to 175 atoms): 94 to 253 s each on 16 vCPUs (AMD EPYC, Intel Xeon).", "rev-vdW-DF2 force constants of an adsorbate by finite differences in our DFT code (175 atoms): 1,102 s on 16 vCPUs (Intel Xeon)."]}